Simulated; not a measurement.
{"formula": "Na2Cr2SnS6", "space_group": "C2/m", "property": "band gap", "method": {"name": "HSE06, without phonons or spin–orbit coupling, but for the values that name the coupling", "program": "dft", "known_error": "In our tests on 44 magnetic insulators of 3d metals, HSE06 missed the measured gap, mostly an edge of absorption, by 0.7 eV on average, and was usually too wide."}, "notes": ["Whether the gap is direct is judged in the zone of the magnetic cell, which is twice as large as the crystal's primitive cell and folds its bands.", "HSE06 can open a false gap in a magnetic chalcogenide, pnictide or intermetallic compound of V, Cr, Fe, Co or Ni that is really a metal, or make a real gap far too wide: in one of our tests three times the measured one.", "Excitations within a partly filled d shell can absorb light far below this gap.", "That is with the moments along c, and is only an estimate, since a magnet's band edges may be other states in the two methods.", "The remaining notes are on the crystal's structure and ground state.", "r²SCAN can choose the wrong magnetic order, or give one to a crystal that really has none."], "structure": {"cell": {"a": 6.196, "b": 10.813, "c": 6.983, "beta": 106.71}, "sites": [["Na", "4g", 0, 0.1638, 0], ["Cr", "4h", 0, 0.3328, 0.5], ["Sn", "2c", 0, 0, 0.5], ["S", "4i", 0.2791, 0, 0.296], ["S", "8j", 0.2386, 0.1753, 0.7014]], "relaxed_in": "r²SCAN", "starting_structure": "a calculated one from the Alexandria database"}, "values": {"band_gap_eV": 2.58, "gap_type": "indirect", "least_direct_gap_eV": 2.75, "band_gap_with_spin_orbit_eV": 2.55}, "ground_state": {"method": "r²SCAN", "program": "dft", "energy_above_hull_meV_per_atom": 0, "band_gap_eV": 2.03, "band_gap_with_spin_orbit_eV": 2.0, "magnetic_order": "antiferromagnetic"}, "notes_on_the_results": {"notes": ["The gap with spin–orbit coupling is HSE06's, less the 0.03 eV that the coupling takes from the gap in r²SCAN on this structure."]}, "run_times": {"this_property": ["HSE06 single point with band energies (22 atoms, 18 k-points, bands at 9 k-points, spin-polarised): 40 s on 16 vCPUs (AMD EPYC)."]}}